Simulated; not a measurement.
{"formula": "Sr2ZnSe3", "space_group": "Pnma", "property": "electric field gradients and quadrupole couplings", "method": {"name": "r²SCAN+rVV10", "program": "dft", "known_error": "In our tests on 74 crystals, 83 quadrupole couplings of various elements lay typically 10% from the measured ones, and within 25% four times in five, though small ones can be far off."}, "notes": ["The gradients are for atoms at rest. Vzz is the tensor's principal value of largest size. A coupling is the size of eQVzz/h, for the isotope's tabulated quadrupole moment Q (Stone, IAEA, INDC(NDS)-0833, 2021). A site's number counts its element's sites in the structure's order.", "The remaining notes are on the crystal's structure and ground state.", "The gap in r²SCAN+rVV10 is typically 20 to 30% too narrow, by our tests."], "caution": "Some of these results are doubtful; see the notes after them.", "values": {"sites": {"Sr1": {"Vzz_1e21_V_per_m2": -2.12, "asymmetry": 0.79, "isotope": "87Sr", "quadrupole_coupling_size_MHz": 15.6, "highest_NQR_line_MHz": 2.46}, "Sr2": {"Vzz_1e21_V_per_m2": -2.66, "asymmetry": 0.68, "isotope": "87Sr", "quadrupole_coupling_size_MHz": 19.6, "highest_NQR_line_MHz": 3.14}, "Zn": {"Vzz_1e21_V_per_m2": -1.69, "asymmetry": 0.25, "Vzz_axis": "at 26° to its shortest bond (to Se)", "isotope": "67Zn", "quadrupole_coupling_size_MHz": 4.97, "highest_NQR_line_MHz": 1.47}, "Se1": {"Vzz_1e21_V_per_m2": 15.6, "asymmetry": 0.92}, "Se2": {"Vzz_1e21_V_per_m2": 13.0, "asymmetry": 0.09}, "Se3": {"Vzz_1e21_V_per_m2": 12.7, "asymmetry": 0.13}}}, "structure": {"cell": {"a": 8.796, "b": 4.212, "c": 17.04}, "sites": [["Sr", "4c", 0.0777, 0.25, 0.2143], ["Sr", "4c", 0.2463, 0.25, 0.9592], ["Zn", "4c", 0.1312, 0.25, 0.6351], ["Se", "4c", 0.0066, 0.25, 0.4011], ["Se", "4c", 0.1858, 0.25, 0.7761], ["Se", "4c", 0.3786, 0.25, 0.5712]], "relaxed_in": "r²SCAN+rVV10", "starting_structure": "a calculated one from the Open Quantum Materials Database"}, "ground_state": {"method": "r²SCAN+rVV10", "program": "dft", "energy_above_hull_meV_per_atom": 39, "magnetic_order": "none"}, "notes_on_the_results": {"notes": ["Where the asymmetry is near 1, Vzz's sign and axis say little."]}, "run_times": {"this_property": ["r²SCAN+rVV10 single point with electric field gradients (24 atoms, 72 k-points): 22 s on 16 vCPUs (AMD EPYC)."]}}